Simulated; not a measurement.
{"formula": "La3Ni2Zn7", "space_group": "R-3m", "property": "electric field gradients and quadrupole couplings", "method": {"name": "r²SCAN", "program": "our DFT code", "known_error": "In our tests on 74 crystals, 83 quadrupole couplings of various elements lay typically 10% from the measured ones, and within 25% four times in five, though small ones can be far off."}, "notes": ["The gradients are for atoms at rest. Vzz is the tensor's principal value of largest size. A coupling is the size of eQVzz/h, for the isotope's tabulated quadrupole moment Q (Stone, IAEA, INDC(NDS)-0833, 2021). A site's number counts its element's sites in the structure's order.", "The gradient at Ni is less sure than the known error says. In our repeats of gradients over 0.3 × 10²¹ V/m² that passed our other checks, our DFT code's and VASP's sizes differed by over a quarter at 17 of 48 sites of Ni and 12 of 44 of Ir, against 4% of all others."], "caution": "Some of these results are doubtful; see the notes after them.", "structure": {"cell": {"a": 5.575, "c": 24.807}, "sites": [["La", "3a", 0, 0, 0], ["La", "6c", 0, 0, 0.1542], ["Ni", "6c", 0, 0, 0.3284], ["Zn", "3b", 0, 0, 0.5], ["Zn", "18h", 0.1569, 0.8431, 0.408]], "relaxed_in": "r²SCAN", "starting_structure": "a calculated one from the Alexandria database"}, "values": {"sites": {"La1": {"Vzz_1e21_V_per_m2": 19.0, "asymmetry": 0.0, "Vzz_axis": "along c", "isotope": "139La", "quadrupole_coupling_size_MHz": 94.6, "highest_NQR_line_MHz": 20.3}, "La2": {"Vzz_1e21_V_per_m2": -8.43, "asymmetry": 0.0, "Vzz_axis": "along c", "isotope": "139La", "quadrupole_coupling_size_MHz": 42.0, "highest_NQR_line_MHz": 9.0}, "Ni": {"Vzz_1e21_V_per_m2": 2.18, "asymmetry": 0.0, "isotope": "61Ni", "quadrupole_coupling_size_MHz": 8.55, "highest_NQR_line_MHz": 4.28}, "Zn1": {"Vzz_1e21_V_per_m2": 3.15, "asymmetry": 0.0, "isotope": "67Zn", "quadrupole_coupling_size_MHz": 9.29, "highest_NQR_line_MHz": 2.79}, "Zn2": {"Vzz_1e21_V_per_m2": 1.84, "asymmetry": 0.5, "isotope": "67Zn", "quadrupole_coupling_size_MHz": 5.43, "highest_NQR_line_MHz": 1.56}}}, "ground_state": {"method": "r²SCAN", "program": "our DFT code", "energy_above_hull_meV_per_atom": 76, "magnetic_order": "none"}, "notes_on_the_results": {"notes": ["At Ni, Zn1 and Zn2, a coarser mesh of k-points may change the gradient by up to a quarter, or by 0.04 × 10²¹ V/m² where it is small."]}, "run_times": {"this_property": ["Our DFT code, r²SCAN single point with electric field gradients (12 atoms, 864 k-points): 17 s on 16 vCPUs (AMD EPYC).", "Our DFT code, r²SCAN single point with electric field gradients (12 atoms, 392 k-points): 23 s on 4 vCPUs (AMD EPYC).", "Together these used 6.1 vCPU-minutes."]}}